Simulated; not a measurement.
{"formula": "CoRhIr2", "space_group": "Cm", "property": "band gap", "method": {"name": "HSE06, without phonons or spin–orbit coupling", "program": "dft", "known_error": "In our tests HSE06 closed several narrow gaps, of up to 0.3 eV, and an optical one of 0.75 eV. A zero can also be false where the real crystal has a lower symmetry."}, "notes": ["The remaining notes are on the crystal's structure and ground state.", "r²SCAN puts the magnetic metals Cr, Fe and Co too low in energy beside many of their compounds, so one that has been made can seem unstable, most of all where that element is among its competing phases.", "r²SCAN can give a metal moments that are too large, or that the real one lacks, and can choose the wrong order."], "values": {"band_gap_eV": 0.0}, "structure": {"cell": {"a": 8.821, "b": 2.685, "c": 4.597, "beta": 100.29}, "sites": [["Co", "2a", 0, 0, 0], ["Rh", "2a", 0.2497, 0, 0.7592], ["Ir", "2a", 0.4975, 0, 0.497], ["Ir", "2a", 0.7483, 0, 0.2543]], "relaxed_in": "r²SCAN", "starting_structure": "a calculated one from the Alexandria database"}, "ground_state": {"method": "r²SCAN", "program": "dft", "energy_above_hull_meV_per_atom": 27, "band_gap_eV": 0.0, "band_gap_with_spin_orbit_eV": 0.0, "magnetic_order": "antiferromagnetic"}, "notes_on_the_results": {"notes": ["HSE06's result is from a start with a U on the d or f orbitals (but none in the result), which ends 5 meV per atom below the usual start, with no atom moved."]}, "run_times": {"this_property": ["HSE06 single point with band energies, 2 runs (16 atoms, 72 k-points, bands at 11 k-points, spin-polarised): 3.8 to 4.7 min each on 16 vCPUs (Intel Xeon).", "HSE06 single point (16 atoms, 72 k-points, spin-polarised): 3.5 min on 16 vCPUs (Intel Xeon).", "Together these used 3.2 vCPU-hours."]}}